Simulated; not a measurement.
{"formula": "Ca2RhNbO6", "space_group": "P2_1/c", "property": "spin–orbit splittings at the band edges", "method": {"name": "r²SCAN with spin–orbit coupling", "program": "dft", "known_error": "In our tests on 11 semiconductors with no atom heavier than tellurium, r²SCAN's split-off energies were typically 5% under the measured ones (in Carrier and Wei, arXiv:cond-mat/0403409), while its gaps are usually too narrow, and its spin splittings have had only one test against measurement (Sakano et al., arXiv:1205.3005)."}, "notes": ["The bands, and so the gap, were made self-consistent with spin–orbit coupling, with no atom moved.", "The crystal has an inversion, which with time reversal keeps every level twofold, so no band's spins are split.", "Coordinates of k are in the reciprocal axes of the conventional cell.", "The remaining notes are on the crystal's structure and ground state.", "In our tests on compounds of Rh, Ir, Pd, Pt or Au with oxygen or a halogen, the gap in r²SCAN was typically 30 to 50% narrower than HSE06's, which may itself be too wide."], "values": {"r²SCAN_gap_without_the_coupling_eV": 1.36, "r²SCAN_gap_with_the_coupling_eV": 1.33, "valence_top_at": "near k = (0.5, 0.5, −0.33)", "conduction_bottom_at": "Γ", "valence_spin_splitting_meV": 0, "valence_spin_splitting_coefficient_α_eV_Å": 0, "conduction_spin_splitting_meV": 0, "conduction_spin_splitting_coefficient_α_eV_Å": 0}, "structure": {"cell": {"a": 5.419, "b": 5.578, "c": 9.404, "beta": 124.6}, "sites": [["Ca", "4e", 0.2341, 0.0534, 0.7476], ["Rh", "2a", 0, 0, 0], ["Nb", "2d", 0.5, 0, 0.5], ["O", "4e", 0.1598, 0.2, 0.455], ["O", "4e", 0.2523, 0.7093, 0.4504], ["O", "4e", 0.3456, 0.0276, 0.253]], "relaxed_in": "r²SCAN", "starting_structure": "a calculated one from the Alexandria database"}, "ground_state": {"method": "r²SCAN", "program": "dft", "energy_above_hull_meV_per_atom": 0, "magnetic_order": "none"}, "notes_on_the_results": {"notes": ["Without the coupling, the conduction edge at Γ has three levels within 182 meV. With it, the second pair of levels there lies 80 meV higher than the first, and the third 186 meV higher. The closest fit to one threefold level has a split-off energy of 32 meV. That doesn't count as a value, since unrelated levels can fit so small an energy by chance.", "Without the coupling, the valence edge isn't a threefold level that lies clear of the other bands, so it gets no split-off energy."]}, "run_times": {"this_property": ["r²SCAN+SOC single point with band energies (20 atoms, 36 k-points, with a search for the band edges over many further k-points): 16 s on 16 vCPUs (AMD EPYC)."]}}